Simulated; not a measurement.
{"formula": "YSc3Se6", "space_group": "P2_1/m", "property": "band gap under pressure", "method": {"name": "r²SCAN, from cells of slightly less and more volume with the shape and atoms relaxed, at 0 K", "program": "dft", "known_error": "In our tests of r²SCAN on nine mostly stiff crystals without moments, the gap's dE/d ln V was on average 1.0 eV from the measured one and its dE/dP 7 meV per GPa, though a soft crystal's error per GPa can be many times that."}, "structure": {"cell": {"a": 11.561, "b": 3.909, "c": 11.381, "beta": 112.37}, "sites": [["Y", "2e", 0.0491, 0.25, 0.2056], ["Sc", "2e", 0.1662, 0.25, 0.5957], ["Sc", "2e", 0.437, 0.25, 0.338], ["Sc", "2e", 0.7058, 0.25, 0.9802], ["Se", "2e", 0.1064, 0.25, 0.9684], ["Se", "2e", 0.3923, 0.25, 0.5616], ["Se", "2e", 0.4534, 0.25, 0.113], ["Se", "2e", 0.7418, 0.25, 0.757], ["Se", "2e", 0.7911, 0.25, 0.2385], ["Se", "2e", 0.9264, 0.25, 0.5878]], "relaxed_in": "r²SCAN", "starting_structure": "a calculated one from the Alexandria database"}, "values": {"gap_slope_with_pressure_meV_per_GPa": -63.1, "gap_slope_with_log_volume_eV": 3.58, "least_direct_gap_slope_with_log_volume_eV": 3.58, "hydrostatic_bulk_modulus_GPa": 56.7}, "ground_state": {"method": "r²SCAN", "program": "dft", "energy_above_hull_meV_per_atom": 38, "band_gap_eV": 0.77, "magnetic_order": "none"}, "notes_on_the_results": {"notes": ["With 2% less and more volume (steps of 0.02 in ln V), and the shape and atoms relaxed, the pressure changes by +1.16 and −1.11 GPa, which is a bulk modulus of 56.7 GPa. Each 1% of volume changes a by 0.60%, b by 0.25% and c by 0.27%, and the angles too.", "The r²SCAN gap changes by −69 meV when squeezed and by +74 meV when stretched, so dE/d ln V is 3.58 eV and dE/dP is −63.1 meV per GPa.", "The gap stays direct, so the least direct gap has nearly the same slope.", "The remaining notes are on the crystal's structure and ground state.", "At its size, the gap in r²SCAN is typically 20 to 40% too narrow, by our tests, and can be under half the real one."]}, "run_times": {"this_property": ["r²SCAN relaxation in a fixed cell, 9 runs (20 atoms, 90 k-points): from 21 s (3 steps) to 35 s (5 steps) on 16 vCPUs (AMD EPYC), summing to 4.4 min.", "r²SCAN single point with band energies, 3 runs (20 atoms, 48 k-points, bands at 32 k-points): 14 to 16 s each on 16 vCPUs, summing to 45 s.", "Together these used 83 vCPU-minutes."]}}